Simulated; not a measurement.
{"formula": "Ba2CeAcSe4", "space_group": "P2/m", "property": "Bader charges", "method": {"name": "r²SCAN+rVV10, with Bader's analysis of the density", "program": "our DFT code", "known_error": "In our tests on over 100 crystals, our DFT code's and VASP's mean charges of an element differed by 0.01 e in the median, and by about 0.3 e at most, in perchlorates, where our DFT code's match a calculation with all the electrons."}, "notes": ["A Bader charge is not an oxidation state: in a salt it's usually smaller, and in an alloy it also counts how the atoms share the space.", "Our own script averages the atoms' charges, and gives any maximum of the density on a bond between two like atoms of a non-metal or metalloid to those atoms.", "Electrons between the atoms, as in an electride, count as an atom's unless the density has a maximum there.", "The values leave out spin–orbit coupling.", "The remaining notes are on the crystal's structure and ground state.", "r²SCAN leaves the 4f electron of trivalent Ce at the Fermi level, which can make an insulator a metal. A partly filled 4f shell has several states in r²SCAN, and a calculation can end in one that is up to 0.1 eV per atom above the lowest.", "r²SCAN+rVV10 can give a metal moments that are too large, or that the real one lacks, and can choose the wrong order."], "caution": "The crystal's structure or ground state is in some doubt; see the notes after the results.", "structure": {"cell": {"a": 7.738, "b": 4.469, "c": 7.872, "beta": 109.14}, "sites": [["Ba", "1a", 0, 0, 0], ["Ba", "1e", 0.5, 0.5, 0], ["Ce", "1f", 0, 0.5, 0.5], ["Ac", "1g", 0.5, 0, 0.5], ["Se", "2m", 0.2367, 0, 0.729], ["Se", "2n", 0.2495, 0.5, 0.2672]], "relaxed_in": "r²SCAN+rVV10", "starting_structure": "a calculated one from the Alexandria database"}, "values": {"mean_charges_e": {"Ba": 1.29, "Ce": 1.63, "Ac": 1.81, "Se": -1.5}, "mean_basin_volumes_Å3": {"Ba": 28.4, "Ce": 23.5, "Ac": 27.0, "Se": 37.5}}, "ground_state": {"method": "r²SCAN+rVV10", "program": "our DFT code", "energy_above_hull_meV_per_atom": 20, "magnetic_order": "antiferromagnetic", "kind_of_order_is_decided_in_this_method": false}, "notes_on_the_results": {"notes": ["The remaining notes are on the crystal's structure and ground state.", "The magnetic order is undecided, since the lowest states are too close to rank with confidence."]}, "run_times": {"this_property": ["Our DFT code, r²SCAN+rVV10 single point with Bader charges (16 atoms, 192 k-points, spin-polarised): 22 min on 16 vCPUs (Intel Xeon)."]}}